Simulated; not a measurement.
{"formula": "CsVO3", "space_group": "Pbcm", "property": "relaxed structure and ground state", "method": {"name": "PBEsol", "program": "VASP 6.6.1", "in_general": "The crystal is relaxed with density functional theory in VASP, a plane-wave PAW code, using PBEsol, a GGA functional, with spin. DFT starts from a learned potential's guess (PET-MAD or PET-OMat) where that lies near the starting structure, and from the starting structure too where the guess goes far. A few collinear magnetic orders are tried wherever a moment survives, and the relaxation keeps the starting symmetry unless such an order lowers it. All this is at 0 K, for perfectly ordered crystals, without zero-point energy, spin–orbit coupling, a Hubbard U or long-range dispersion forces. VASP gives the energies, forces and stresses, and our own optimiser moves the atoms and the cell, with the stress corrected for the finite cutoff."}, "values": {"volume_Å3_per_atom": 19.0, "density_g_per_cm3": 4.05, "formation_energy_eV_per_atom": -2.404, "band_gap_eV": 3.1, "least_direct_gap_eV": 3.12, "magnetic_order": "none"}, "structure": {"cell": {"a": 5.416, "b": 12.161, "c": 5.77}, "sites": [["Cs", "4d", 0.0895, 0.0972, 0.25], ["V", "4d", 0.4499, 0.8285, 0.25], ["O", "4c", 0.4565, 0.25, 0], ["O", "4d", 0.149, 0.8478, 0.25], ["O", "4d", 0.4095, 0.4477, 0.25]], "relaxed_in": "PBEsol", "starting_structure": "a measured one from the Crystallography Open Database", "before_relaxation": {"space_group": "Pbcm", "cell": {"a": 5.393, "b": 12.249, "c": 5.786}, "sites": [["Cs", "4d", 0.0817, 0.099, 0.25], ["V", "4d", 0.4511, 0.8277, 0.25], ["O", "4c", 0.4545, 0.25, 0], ["O", "4d", 0.1512, 0.8459, 0.25], ["O", "4d", 0.4099, 0.4467, 0.25]]}}, "measured": ["Measured at an unlisted temperature: a = 5.393 Å, b = 12.249 Å and c = 5.786 Å (Hawthorne and Calvo, Journal of Solid State Chemistry 22, 157, 1977; COD 1527493). The relaxed volume is 0.6% smaller. In the measured cell, the relaxed fractional coordinates put every atom within 0.05 Å of its measured place."], "notes_on_the_results": {"notes": ["Relaxed CsVO₃: space group Pbcm, 20 atoms in the primitive cell, 19.00 Å³ per atom, 4.05 g/cm³", "Neighbours: Cs has 10 O at 3.05 to 3.41 Å. V has 4 O (1 at 1.64, 1 at 1.65 and 2 at 1.80 Å) [VO₄ tetrahedron, uneven bonds]. O1 has 2 V at 1.80 Å (147° apart) and 2 Cs at 3.08 Å. O2 has 1 V at 1.65 Å and 4 Cs (1 at 3.05, 2 at 3.23 and 1 at 3.31 Å). O3 has 1 V at 1.64 Å and 4 Cs (1 at 3.26, 1 at 3.27 and 2 at 3.41 Å). The shortest V–V distance is 3.46 Å, Cs–V 3.76 Å and Cs–Cs 3.85 Å.", "Formation energy: −2.404 eV per atom, from bcc Cs (space group Im-3m), bcc V (space group Im-3m) and O₂ molecules.", "Magnetism: no moments survive from a start with parallel spins.", "Band gap (PBEsol): 3.10 eV, indirect, from a point near k = (0.5, 0, 0.33) to the zone-boundary point k = (0.5, 0, 0). The least direct gap is 3.12 eV, at the zone-boundary point k = (0.5, 0, 0). Here k is in the reciprocal axes of the conventional cell."]}, "run_times": {"this_calculation": ["VASP, PBEsol single point, 2 runs (20 atoms): 84 s (60 k-points) and 1.9 min (18 k-points, spin-polarised, light settings) on 32 vCPUs (AMD EPYC).", "The learned potential PET-OMat, finite-difference Hessian to precondition DFT's relaxation (20 atoms): 12 s on 4 vCPUs (AMD EPYC).", "VASP, PBEsol relaxation (20 atoms, 18 k-points, 6 steps): 4.6 min on 32 vCPUs (AMD EPYC).", "VASP, PBEsol single point with band energies (20 atoms, 24 k-points, bands at 81 k-points): 4.8 min on 32 vCPUs (AMD EPYC).", "Together these used 6.8 vCPU-hours."]}}